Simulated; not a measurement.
{"formula": "BaScBS4", "space_group": "P2_1/m", "property": "refractive index and optical absorption", "method": {"name": "r²SCAN by independent particles, moved to HSE06's gap, without excitons, local fields, phonons or spin–orbit coupling", "program": "dft", "known_error": "In our tests on 54 crystals with direct gaps over 1.2 eV, it missed the refractive index measured below the gap by 3% on average, while Abbe numbers were about a quarter too high, and absorption near the edge was often only half the measured."}, "notes": ["Local fields, which are strong in a molecule or a molecular ion, would lower the index most along its bonds, and can halve the birefringence.", "The onsets share the error of HSE06's gap. In our tests on 150 semiconductors to which it gave 1 to 4 eV, HSE06 missed the measured gap by 0.3 eV on average, and was up to about 1 eV too narrow in ionic ones.", "Coordinates of k are in the reciprocal axes of the conventional cell.", "The remaining notes are on the crystal's structure and ground state.", "The gap in r²SCAN is typically 20 to 30% too narrow, by our tests."], "structure": {"cell": {"a": 5.956, "b": 6.379, "c": 8.199, "beta": 108.58}, "sites": [["Ba", "2e", 0.231, 0.25, 0.4304], ["Sc", "2e", 0.2708, 0.25, 0.9481], ["B", "2e", 0.7139, 0.25, 0.8279], ["S", "2e", 0.8978, 0.25, 0.6677], ["S", "2e", 0.9214, 0.25, 0.0593], ["S", "4f", 0.4953, 0.5096, 0.2091]], "relaxed_in": "r²SCAN", "starting_structure": "a calculated one from the Alexandria database"}, "values": {"refractive_index_at_long_wavelengths": 2.42, "electronic_permittivity": 5.84, "refractive_index_at_589_nm": 2.56, "refractive_index_at_589_nm_by_polarisation": {"at 44° from c": 2.5, "along b": 2.56, "at 26° from a": 2.61}, "birefringence_at_long_wavelengths": 0.082, "birefringence_at_589_nm": 0.109, "abbe_number": null, "onset_of_direct_absorption_at_1_per_μm_eV": 2.86, "onset_above_band_gap_eV": 0.47, "onset_of_direct_absorption_at_10_per_μm_eV": 3.65, "direct_absorption_at_589_nm_per_μm": 0, "efficiency_of_an_ideal_solar_cell_0.5_μm_thick_by_direct_absorption_percent": 6.6}, "ground_state": {"method": "r²SCAN", "program": "dft", "energy_above_hull_meV_per_atom": 73, "magnetic_order": "none"}, "notes_on_the_results": {"notes": ["Every transition is moved up by 0.67 eV, which makes the least direct gap 2.54 eV, as in HSE06. The band gap in HSE06 is 2.39 eV, and without phonons nothing is absorbed between the two.", "The transition across r²SCAN's least direct gap, at a point near k = (0.31, 0, −0.09), is weak: its Kane energy 2|p|²/m is 0.09 eV, as a mean over polarisations. The first transition at that point whose mean Kane energy is 1 eV or more lies 2.06 eV higher.", "Direct absorption that is under 1 per μm, but can still matter in a thick piece, begins at the least direct gap of 2.54 eV.", "Some polarisation reaches 1 per μm at 2.60 eV, and at 3.47 eV all of them do, a spread of 0.88 eV. The first polarisation lies along b and the last perpendicular to the ab plane, 90° apart. In between, the strongest absorption falls back to 0.85 per μm, at 2.80 eV.", "Up to 10 eV, the mean ε₂, smoothed by 0.1 eV, has peaks of 6.8 at 5.7 eV and 7.3 at 7.3 eV.", "The mean index rises by 0.1406 from 656 to 486 nm, for an Abbe number of 11.1, which doesn't count, since the crystal absorbs at or near those wavelengths.", "Sunlight (AM1.5G) offers 7.6 mA/cm² above the band gap of 2.39 eV, of which a film 500 nm thick on a mirror, with no reflection at its front, absorbs 3.5 by direct transitions. With only the radiative loss of a perfect absorber with that gap, a film's efficiency would be 6.6%."]}, "run_times": {"this_property": ["HSE06 single point with band energies (14 atoms, 30 k-points, bands at 6 k-points): 20 s on 16 vCPUs (AMD EPYC).", "r²SCAN single point with independent-particle optics (14 atoms, 60 k-points, 125 bands, k·p interpolation between the k-points): 76 s on 4 vCPUs (AMD EPYC).", "r²SCAN single point with independent-particle optics (14 atoms, 60 k-points, 1 k-point for the optics, 44 empty bands): 22 s on 4 vCPUs (AMD EPYC).", "Together these used 12 vCPU-minutes."]}}